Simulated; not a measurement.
{"subject": "Diffusion of one Re adatom on Hf(0001)", "series": ["Adatoms on Hf(0001), in which the adatom changes", "Re adatoms on metals' close-packed faces, in which the substrate's metal changes"], "substrate": "The cell has Hf₆₄ and one adatom, in 12.64 × 12.64 Å at 60°, and is 22.8 Å high. It was cut from the hcp crystal (a = 3.160 Å in PBEsol, and r²SCAN+rVV10's c/a of 1.577), with close-packed rows along x, and its lowest 32 atoms are held. The clean slab was relaxed in each semilocal method, also from one random shake, which found nothing lower by over 0.02 eV. No other reconstruction was tried, whatever the real face does.", "method": {"PBEsol": "Plane-wave PAW in the DFT code, with a cutoff of 420 eV (the middle of a smooth one), 3 × 3 k-points centred on Γ, Gaussian smearing of 0.15 eV extrapolated to zero, and a dipole correction. Sites and saddles were run without spin, unless a test of each found a lower magnetic state. Each site and saddle is converged to 0.03 eV/Å on DFT's own forces, and each saddle's DFT curvature along its path is negative or nearly zero, unless a doubt says otherwise. Forces had an SCF tolerance of 1e-6 eV an atom, which is looser than the default. Each energy had the default, and the program's search for lower electronic states. In a magnetic slab that search keeps the order of the slab's moments.", "r²SCAN+rVV10": "Converged in the same way at its own lattice constant (+0.8%), with a cutoff of 450 eV. Its points began at PBEsol's, and it had no search of its own for other sites or paths.", "RPBE": "Converged in the same way at its own lattice constant (+2.3%), with a cutoff of 420 eV. Its points began at PBEsol's, and it had no search of its own for other sites or paths.", "search": "The learned potential PET-MAD-S v1.6.0 and then PET-OMAD-S v1.0.0, corrected to this case's 12 PBEsol points, proposed the structures. From 6 unlike places it found 1 site and traced 1 path between sites, and 1 exchange with one surface atom, of which DFT followed the lowest if it came within about 0.6 eV of the hops. Every energy here is DFT's, but which sites a saddle joins, and the stability of each point in other directions, rest on that corrected potential. An exchange that DFT didn't follow can still end far below the adatom's lowest site.", "left_out": "The energies have no zero-point or thermal part, and no spin–orbit coupling. The cell is neutral, and the surface has no defects but those named."}, "known_errors": ["Against 87 measured barriers on flat faces, mostly of metals, r²SCAN+rVV10's median error is 26% (0.08 eV), more often too high than too low, which misses our mark of 20%. Between cases that share an adatom or a substrate and differ by over 0.1 eV, it has the right order in 169 of 186 pairs, with a mean error of 47% of the mean difference. The measurements have errors too, and those of different laboratories sometimes differ severalfold. On the 67 that all three have, the median errors are 25% in r²SCAN+rVV10, 26% in PBEsol and 19% in RPBE.", "Against 26 measured adsorption energies of metal atoms, nearly all on metals, r²SCAN+rVV10's median error is 26% (0.53 eV; always guessing the measured median gives 15%), and it binds too strongly in 21. That misses our mark of 10%.", "A harder search from other starts, begun on another potential, was made for 24 random cases of this sort. It changed none of 31 barriers by over 0.03 eV, and 2 more had a value in only one of the searches. Rearranged structures are only met by chance, and it met one over 0.1 eV below the usual search's lowest in 1 of those cases. In one its lowest site was 1.6 eV (20%) higher.", "In 15 random cases on flat metals, two more layers with a finer k-mesh and more vacuum changed barriers by a mean of 0.01 eV (2% of their mean size) and at most 0.03 eV, and adsorption energies by a mean of 0.04 eV (1% or less of their mean size) and at most 0.14 eV. In 1 case the larger cell gave no barrier. In one more the two cells' lowest sites were unlike structures, 2.8 eV apart.", "In 11 random cases on flat metals, a wider cell changed barriers by a mean of 0.01 eV (3% of their mean size) and at most 0.07 eV, and adsorption energies by a mean of 0.04 eV (1% of their mean size) and at most 0.11 eV. In one more the two cells' lowest sites were unlike structures, 1.1 eV apart."], "meanings": "An adsorption energy is from the clean slab and the free atom, and is negative where the atom binds. A barrier for hopping is the highest saddle on the lowest route that was found from the adatom's lowest site to a copy of it, less that site's energy. A structure counts as rearranged, and not as a site, if an atom of the slab has left its place, or if the adatom lies over 2 Å below where it would touch the slab from above (by covalent radii).", "doubts": ["Some of these results are doubtful; see the notes after them."], "energies_eV": {"barrier for hopping, in the easiest direction": {"PBEsol": 0.351, "r²SCAN+rVV10": 0.157, "RPBE": 0.202}, "adsorption energy": {"PBEsol": -6.929, "r²SCAN+rVV10": -5.92, "RPBE": -5.45}}, "agreement_between_methods": ["The barrier for hopping spans 0.194 eV among these 3 methods, or 82% of their mean size.", "The adsorption energy spans 1.479 eV among these 3 methods, or 24% of their mean size.", "They agree on the sign of each energy that more than one of them gives."], "rates_per_second": {"about": "At 25, 100, 250 and 400 °C, for crossing one copy of that saddle from the site that its barrier counts from, by transition-state theory with no tunnelling or recrossing. Every method takes PBEsol's prefactors, which treat the adatom alone, on a held slab, as a quantum harmonic oscillator. The prefactors haven't been checked against measurements, and an error of 0.1 eV in a barrier changes a rate 49-fold at 25 °C and 5.6-fold at 400 °C.", "hopping, in the easiest direction": {"prefactor": "2.6e12, 2.6e12, 2.6e12, 2.6e12 (from vibrations of 2.5, 2.5 and 4.9 THz at the site, and 2.5 and 4.6 THz across the saddle)", "note": "The barrier is under 3 kT from 400 °C in r²SCAN+rVV10. The motion is then no longer by separate hops, and the rate is only a scale.", "PBEsol": "3.0e6, 4.7e7, 1.1e9, 6.0e9", "r²SCAN+rVV10": "5.7e9, 2.0e10, 7.9e10, 1.7e11", "RPBE": "1.0e9, 4.8e9, 2.9e10, 7.9e10", "fastest_over_slowest": "1.9e3, 4.2e2, 74, 28"}}, "routes_in_PBEsol": {"barrier for hopping, in the easiest direction": "Routes of this height span the whole plane. On the corrected potential one of them has 1 move, of 3.2 Å, and advances by (-1.6, -2.7) Å."}, "sites_and_saddles_in_PBEsol": {"lowest site": {"place": "an fcc hollow (above no atom of the second layer)", "nearest_neighbours_A": "1 Hf at 2.50, 2 Hf at 2.51", "height_over_the_clean_slab's_outermost_atom_A": 1.71, "most_displaced_atom_of_the_slab": "Hf, by 0.10 Å", "adatom's_Hirshfeld_moment_muB": 0.0, "change_in_the_work_function_eV": -0.04, "atoms_around_the_adatom_A": "Re 0.00 0.00 0.00; Hf -1.57 0.91 -1.73; Hf 0.00 -1.81 -1.73; Hf 1.57 0.91 -1.73; Hf -3.10 -1.80 -1.63; Hf 0.00 3.59 -1.63; Hf 3.11 -1.80 -1.63"}, "saddle of the hop": {"energy_over_the_lowest_site_eV": 0.351, "place": "0.2 Å from an hcp hollow (above an atom of the second layer)", "nearest_neighbours_A": "1 Hf at 2.49, 2 Hf at 2.55", "height_over_the_clean_slab's_outermost_atom_A": 1.71, "most_displaced_atom_of_the_slab": "Hf, by 0.12 Å", "adatom's_Hirshfeld_moment_muB": 0.0, "change_in_the_work_function_eV": -0.04, "adatom's_rough_share_of_the_motion_along_the_path": 0.6, "atoms_around_the_adatom_A": "Re 0.00 0.00 0.00; Hf -1.46 -0.85 -1.82; Hf 1.76 -0.80 -1.67; Hf 0.19 1.92 -1.67; Hf -3.00 1.90 -1.63; Hf 0.15 -3.55 -1.63; Hf 0.18 0.11 -4.16"}}, "clean_surface": {"work_function_eV": {"PBEsol": 4.44, "r²SCAN+rVV10": 4.34, "RPBE": 4.19}, "top_layer's_d_band_centre_from_the_Fermi_level_eV": {"PBEsol": {"Hf": 1.63}}, "largest_Hirshfeld_moment_of_an_atom_muB": {"PBEsol": 0.0, "r²SCAN+rVV10": 0.88, "RPBE": 0.59}}, "free_atom": {"moment_muB": {"PBEsol": 5.0, "r²SCAN+rVV10": 5.0, "RPBE": 5.0}}, "notes_on_the_results": {"doubts": ["For the saddle of the hop, the program warned in r²SCAN+rVV10 that a lower magnetic order may exist.", "The clean slab is magnetic in r²SCAN+rVV10 (up to 0.88 μB on an atom) and RPBE (up to 0.59 μB on an atom), but not in PBEsol. That magnetism may be an error of the functional, which its values then carry."]}, "run_times": ["r²SCAN+rVV10 relaxation of a bulk metal in the DFT code (2 atoms): 16 s on 8 vCPUs (AMD EPYC).", "r²SCAN+rVV10 relaxation of a clean slab (64 atoms): 4,021 s on 16 vCPUs (AMD EPYC).", "PBEsol relaxation of a bulk metal in the DFT code (2 atoms): 10 s on 8 vCPUs (AMD EPYC).", "PBEsol relaxation of a clean slab, 2 runs (64 atoms): 178 to 655 s each on 16 vCPUs (AMD EPYC).", "search for sites and paths on the learned potential PET-MAD-S v1.6.0 (65 atoms): 115 s on 8 vCPUs (Intel Xeon).", "PBEsol single points that steer the search in the DFT code, 4 runs (65 atoms): 13 to 28 s each on one H100.", "search for sites and paths on the learned potential PET-OMAD-S v1.0.0, corrected to the DFT points so far, 2 runs (65 atoms): 166 to 168 s each on 8 vCPUs (AMD EPYC).", "PBEsol points that settle a minimum, and its search for lower states, in the DFT code (65 atoms): 48 s on one H100.", "PBEsol points that settle a saddle, and its search for lower states, in the DFT code (65 atoms): 48 s on one H100.", "PBEsol single point of a clean slab, with the search for lower states, in the DFT code (64 atoms): 679 s on 16 vCPUs (AMD EPYC).", "PBEsol states of a free atom in the DFT code (1 atoms): 11 s on 8 vCPUs (AMD EPYC).", "PBEsol single points for the adatom's vibrations in the DFT code, 2 runs (65 atoms): 24 to 39 s each on one H100.", "r²SCAN+rVV10 single point of a clean slab, with the search for lower states, in the DFT code (64 atoms): 1,339 s on 16 vCPUs (AMD EPYC).", "r²SCAN+rVV10 states of a free atom in the DFT code (1 atoms): 34 s on 8 vCPUs (AMD EPYC).", "r²SCAN+rVV10 points that settle a minimum, and its search for lower states, in the DFT code (65 atoms): 126 s on one H100.", "r²SCAN+rVV10 points that settle a saddle, and its search for lower states, in the DFT code (65 atoms): 116 s on one H100.", "RPBE relaxation of a bulk metal in the DFT code (2 atoms): 22 s on 8 vCPUs (AMD EPYC).", "RPBE relaxation of a clean slab, 2 runs (64 atoms): 407 to 859 s each on 16 vCPUs (AMD EPYC).", "RPBE single point of a clean slab, with the search for lower states, in the DFT code (64 atoms): 857 s on 16 vCPUs (AMD EPYC).", "RPBE states of a free atom in the DFT code (1 atoms): 10 s on 8 vCPUs (AMD EPYC).", "RPBE points that settle a minimum, and its search for lower states, in the DFT code (65 atoms): 82 s on one H100.", "RPBE points that settle a saddle, and its search for lower states, in the DFT code (65 atoms): 76 s on one H100."]}